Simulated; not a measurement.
{"formula": "Ba2IrO6", "space_group": "P6_3mc", "property": "relaxed structure and formation energy", "method": {"name": "r²SCAN", "program": "The DFT code, and the DFT code for spin–orbit coupling, in r²SCAN's locally collinear form", "known_error": "On oxides and halides in our tests, it missed measured formation enthalpies by 0.07 eV per atom and volumes by 1% on average. Its competing phases and elements may have used any of our builds. Put on one zero, their energies agreed within 0.13 meV per atom in nine of ten, but about one magnetic run in fifty ended in another state."}, "notes": ["A learned potential took the relaxation's first steps, and DFT finished it. No distortion of lower symmetry was looked for, except any that an order of spins or orbitals brings, so the crystal may be unstable against one.", "The hull is built from a list of measured and predicted phases of these elements, in the same method. Most of those were relaxed by a learned potential and then loosely by DFT, which in a few left the potential's cell as it was.", "In our tests the cohesive energies of 22 transition metals missed by 0.4 eV per atom on average, and a compound carries its elements' errors in proportion.", "The states at the Fermi level are averaged over about 0.1 eV.", "A label such as Ba1 counts that element's sites, in the structure's order.", "The formation energy is relative to bcc Ba, fcc Ir and O₂ molecules.", "Our list of phases has no other structure of this formula, so none was compared.", "Without a U, r²SCAN can turn an insulating oxide or halide with moments into a metal.", "The magnetic orders were compared without spin–orbit coupling, which is strong on Ir, and can change which is lowest.", "r²SCAN can give a metal moments that are too large, or that the real one lacks, and can choose the wrong order."], "caution": "Some of these results are doubtful; see the notes after them.", "values": {"formation_energy_eV_per_atom": -1.767, "energy_above_hull_meV_per_atom": 73, "cohesive_energy_eV_per_atom": 4.9, "band_gap_eV": 0.0, "states_at_fermi_level_per_eV_per_atom": 0.38, "unenhanced_sommerfeld_coefficient_mJ_per_K2_per_mol_of_atoms": 0.88, "density_g_per_cm3": 7.08, "volume_Å3_per_atom": 14.68, "magnetic_order": "ferromagnetic", "kind_of_order_is_decided_in_this_method": true, "net_moment_μB_per_formula_unit": 1.0, "formation_energy_with_spin_orbit_eV_per_atom": -1.776, "band_gap_with_spin_orbit_eV": 0.0, "states_at_fermi_level_with_spin_orbit_per_eV_per_atom": 0.47, "dimensions_of_bonding": 3, "is_polar": true, "nearest_neighbours_Å": {"Ir–O": 1.86, "Ba–O": 2.82}, "neighbours": {"Ba1": "12 O (3 at 2.83, 6 at 2.88 and 3 at 2.98 Å) [BaO₁₂ cuboctahedron]", "Ba2": "12 O (3 at 2.82, 6 at 2.87 and 3 at 2.90 Å) [BaO₁₂ anticuboctahedron]", "Ir": "6 O (3 at 1.86 and 3 at 1.87 Å) [IrO₆ octahedron]", "O1": "1 Ir at 1.86 Å and 4 Ba (1 at 2.83, 2 at 2.87 and 1 at 2.98 Å)", "O2": "1 Ir at 1.87 Å and 4 Ba (1 at 2.82, 2 at 2.88 and 1 at 2.90 Å)"}, "shortest_distances_of_other_pairs_Å": {"Ba–Ir": 3.48, "Ba–Ba": 3.96}, "lowest_mixture_of_other_formulas": [{"formula": "Ba2IrO5", "space_group": "Pnma", "share_of_atoms": 0.889, "formation_energy_eV_per_atom": -2.066, "structure_is_from": "Alexandria"}, {"formula": "O2", "space_group": "C2/m", "share_of_atoms": 0.111, "formation_energy_eV_per_atom": -0.028, "structure_is_from": "the Materials Project"}], "energy_above_that_mixture_meV_per_atom": 73}, "structure": {"cell": {"a": 5.732, "c": 9.283}, "sites": [["Ba", "2a", 0, 0, 0], ["Ba", "2b", "1/3", "2/3", 0.2349], ["Ir", "2b", "1/3", "2/3", 0.8495], ["O", "6c", 0.1762, 0.8238, 0.7397], ["O", "6c", 0.4856, 0.5144, 0.9686]], "relaxed_in": "r²SCAN", "before_relaxation": {"source": "a calculated one from the Alexandria database", "space_group": "P6_3mc", "cell": {"a": 5.804, "c": 9.459}, "sites": [["Ba", "2a", 0, 0, 0], ["Ba", "2b", "1/3", "2/3", 0.2351], ["Ir", "2b", "1/3", "2/3", 0.8486], ["O", "6c", 0.1758, 0.8242, 0.7385], ["O", "6c", 0.4862, 0.5138, 0.9669]]}}, "notes_on_the_results": {"notes": ["The values with spin–orbit coupling rest on a further run, with no atom moved and the spins started along c. All the others leave it out. The states vary steeply with energy near the Fermi level, so their average can be far from the density at that level itself.", "Through its 12 O, Ba1 shares faces with 8 Ba and 3 Ir, and corners with 6 Ba and 3 Ir. Through its 12 O, Ba2 shares faces with 6 Ba and 4 Ir, and corners with 12 Ba. Through its 6 O, Ir shares faces with 7 Ba, and corners with 3 Ba.", "The relaxed crystal is itself among the listed phases, one from Alexandria.", "The Ir ions lie on a symmetry axis and, by a rough count from the net moment, may have their d level partly filled. Uniform strains that split it led to no clearly lower state, but no run started from a Jahn–Teller distortion that alternates from ion to ion. So r²SCAN could have missed a gap that needs such a distortion, or an order of the orbitals or charges.", "With spin–orbit coupling, Ir's spin density can point many ways within each atom, and r²SCAN has no unique form for that. The run with it takes the locally collinear form, which follows the spin's direction at each point. The gap and Ir's spin can depend strongly on that choice, and on the code. The projected form, which is the DFT code's default and takes only the spin along one axis, tends to give narrower gaps, and the multicollinear form wider ones. None is known to be the most accurate. We haven't tested this form's energies or densities of states against another code."]}, "run_times": {"relaxation_and_ground_state": ["The learned potential PET-MAD, first guess at the structure, which DFT may not use (18 atoms): 12 s on 4 vCPUs (AMD EPYC).", "r²SCAN single point, 4 runs (18 atoms): from 13 s (144 k-points, light settings) to 35 s (144 k-points, spin-polarised, light settings) on 4 vCPUs, summing to 86 s.", "r²SCAN single point, 9 runs (spin-polarised): from 11 s (18 atoms, 144 k-points, light settings) to 48 s (36 atoms, 243 k-points) on 16 vCPUs (AMD EPYC), summing to 3.7 min.", "r²SCAN relaxation (18 atoms, 196 k-points, spin-polarised, 5 steps): 26 s on 16 vCPUs (AMD EPYC).", "r²SCAN single point with band energies, 2 runs (18 atoms, 486 k-points, spin-polarised): 31 s (bands at 21 k-points) and 46 s (bands at 90 k-points) on 16 vCPUs (AMD EPYC).", "r²SCAN single point (18 atoms, 100 k-points, with the density of states on a finer mesh, spin-polarised): 38 s on 16 vCPUs (Intel Xeon).", "r²SCAN+SOC single point (18 atoms, 100 k-points, with the density of states on a finer mesh): 2.8 min on 16 vCPUs (Intel Xeon).", "Together these used 2.5 vCPU-hours."]}}